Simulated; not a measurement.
{"formula": "BaSnTeO6", "space_group": "P312", "property": "dielectric response", "method": {"name": "r²SCAN perturbation theory, at 0 K", "program": "dft", "known_error": "In our tests against measurements, in r²SCAN, electronic permittivities of main-group and closed-shell compounds were typically 4% too high (65 crystals), and static ones under 20 were 4% off (85, mostly measured at room temperature)."}, "notes": ["The indices and the reflectance, at normal incidence, hold well below the gap and above the vibrations, and the polarisability is by Clausius and Mossotti's relation. A single permittivity is a mean over directions, and the single index and the reflectance follow from the mean electronic permittivity. The principal indices are listed lowest first, and the birefringence is their spread.", "Tensors have x along a and y in the plane of a and b, and a Born tensor is that of the atom at its site's listed position, with a row for each direction of the field.", "The listed frequencies are harmonic, at Γ and transverse, with each degenerate set given once. Stability away from Γ wasn't calculated.", "The static permittivity is for a cell that keeps its shape, so it leaves out any part from a piezoelectric strain.", "The values leave out spin–orbit coupling.", "The remaining notes are on the crystal's structure and ground state.", "The gap in r²SCAN is typically 20 to 30% too narrow, by our tests."], "values": {"static_permittivity": 9.34, "electronic_permittivity": 3.23, "ionic_permittivity": 6.11, "refractive_index": 1.8, "principal_refractive_indices": [1.71, 1.838, 1.838], "birefringence": 0.127, "reflectance_below_the_gap": 0.081, "electronic_polarisability_Å3_per_formula_unit": 14.6, "static_permittivity_tensor": [[10.1, 0, 0], [0, 10.1, 0], [0, 0, 7.85]], "electronic_permittivity_tensor": [[3.38, 0, 0], [0, 3.38, 0], [0, 0, 2.93]], "born_charges_e": [{"site": "Ba", "mean": 2.84, "tensor": [[2.52, 0, 0], [0, 2.52, 0], [0, 0, 3.48]]}, {"site": "Sn", "mean": 3.74, "tensor": [[4.44, 0, 0], [0, 4.44, 0], [0, 0, 2.36]]}, {"site": "Te", "mean": 4.66, "tensor": [[5.28, 0, 0], [0, 5.28, 0], [0, 0, 3.42]]}, {"site": "O", "mean": -1.87, "tensor": [[-1.63, -0.11, 0.41], [-0.1, -2.45, 0.15], [0.47, 0.13, -1.54]]}], "infrared_active_frequencies_cm-1": [92, 112, 144, 197, 255, 281, 323, 457, 521, 548, 557, 620, 656], "permittivity_that_each_adds": [1.82, 1.24, 0.01, 0.09, 0.02, 0.95, 0.28, 0.24, 1.03, 0.24, 0.02, 0.13, 0.05], "other_optical_frequencies_cm-1": [281, 627, 682], "highest_polar_longitudinal_frequency_cm-1": 694}, "structure": {"cell": {"a": 5.352, "c": 5.778}, "sites": [["Ba", "1a", 0, 0, 0], ["Sn", "1d", "1/3", "2/3", 0.5], ["Te", "1f", "2/3", "1/3", 0.5], ["O", "6l", 0.3922, 0.0184, 0.6927]], "relaxed_in": "r²SCAN", "starting_structure": "a calculated one, made by putting other elements into a structure from the Materials Project or the Crystallography Open Database and relaxing it with the learned potential PET-OMat"}, "ground_state": {"method": "r²SCAN", "program": "dft", "energy_above_hull_meV_per_atom": 0, "magnetic_order": "none"}, "notes_on_the_results": {"notes": ["Of the 6.11 that the ions add to the mean permittivity, 1.82 comes from the vibration at 92 cm⁻¹ (kinetic energy 71% Ba and 10% Te), 1.24 from that at 112 cm⁻¹ (60% Ba, 25% O and 14% Te) and 1.03 from that at 521 cm⁻¹ (88% O). The polar vibrations' mean frequency, weighted by what each adds and taken over inverse squares, is 135 cm⁻¹.", "The lowest optical vibration's kinetic energy is 71% Ba and 10% Te, and the highest one's 100% O."]}, "run_times": {"this_property": ["r²SCAN DFPT Γ-point phonons, permittivity and Born charges with their ground state (9 atoms, 81 k-points, further k-points of its own for the field's response): 16 s on 16 vCPUs (AMD EPYC)."]}}